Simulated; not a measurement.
{"formula": "C14H14N2O4", "space_group": "P-1", "property": "band gap", "method": {"name": "HSE06, without phonons or spin–orbit coupling, but for the values that name the coupling", "program": "dft", "known_error": "In our tests on crystals of molecules or rare-gas atoms, HSE06's gap was 2 to 4.6 eV narrower than our G₀W₀'s and 3.8 narrower than one measured band gap, though 0.3 above one edge of absorption."}, "notes": ["Coordinates of k are in the reciprocal axes of the conventional cell."], "values": {"band_gap_eV": 4.3, "gap_type": "indirect, but nearly direct", "valence_top_at": "zone-boundary point k = (0.5, 0.5, 0)", "conduction_bottom_at": "zone-boundary point k = (0.5, 0.5, 0.5)", "least_direct_gap_eV": 4.31, "least_direct_gap_at": "zone-boundary point k = (0.5, 0.5, 0)", "band_gap_with_spin_orbit_eV": 4.3}, "structure": {"cell": {"a": 5.29, "b": 5.918, "c": 9.878, "alpha": 87.99, "beta": 83.43, "gamma": 72.97}, "sites": [["C", "2i", 0.0667, 0.0966, 0.4889], ["C", "2i", 0.0802, 0.5336, 0.048], ["C", "2i", 0.1225, 0.4159, 0.1723], ["C", "2i", 0.1978, 0.7158, 0.0181], ["C", "2i", 0.221, 0.1188, 0.6043], ["C", "2i", 0.2804, 0.4791, 0.2577], ["C", "2i", 0.3486, 0.7695, 0.111], ["H", "2i", 0.0334, 0.2769, 0.2046], ["H", "2i", 0.0785, 0.7318, 0.5257], ["H", "2i", 0.178, 0.8145, 0.9236], ["H", "2i", 0.2048, 0.0644, 0.3957], ["H", "2i", 0.3211, 0.3899, 0.354], ["H", "2i", 0.4418, 0.9102, 0.0924], ["H", "2i", 0.4435, 0.2995, 0.6633], ["O", "2i", 0.2345, -0.0014, 0.7079], ["O", "2i", 0.3423, 0.2843, 0.5804], ["N", "2i", 0.3914, 0.6529, 0.2281]], "relaxed_in": "r²SCAN+rVV10", "starting_structure": "a measured one from the Crystallography Open Database"}, "ground_state": {"method": "r²SCAN+rVV10", "program": "dft", "energy_above_hull_meV_per_atom": 174, "band_gap_eV": 3.16, "magnetic_order": "none"}, "notes_on_the_results": {"notes": ["Spin–orbit coupling doesn't change the gap in r²SCAN on this structure, and so is taken not to change HSE06's."]}, "run_times": {"this_property": ["HSE06 single point with band energies (34 atoms, 24 k-points, bands at 6 k-points): 18 s on 16 vCPUs (Intel Xeon).", "r²SCAN single point, 2 runs (34 atoms): 9 s (32 k-points) and 11 s (140 k-points) on 16 vCPUs (Intel Xeon).", "r²SCAN single point with band energies, 3 runs (34 atoms, 32 k-points): from 6 s (bands at 46 k-points) to 17 s (bands at 143 k-points) on 16 vCPUs (Intel Xeon), summing to 30 s.", "r²SCAN+SOC single point with band energies (34 atoms, 32 k-points, with a search for the band edges over many further k-points): 24 s on 16 vCPUs (Intel Xeon).", "Together these used 25 vCPU-minutes.", "Of these, the runs added for a study of the band edges with spin–orbit coupling (methods run: r²SCAN, r²SCAN+SOC) used 20 vCPU-minutes.", "A calculation may also rest on runs that weren't added for it."]}}